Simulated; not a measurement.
{"formula": "CuWO3F2", "space_group": "P2_1/m", "property": "magnetic ground state among collinear orders", "method": {"name": "r²SCAN", "program": "dft", "known_error": "On insulators without a U in our tests, it told rightly whether a magnet has a net moment or is an antiferromagnet in 124 of 135, missed measured ordered moments by 0.4 μB on average, and gave an order to 9 of 22 that really have none."}, "notes": ["The moments are spins alone, and a site's is that within a sphere whose radius is about 0.4 of its atom's shortest bond.", "A label such as O2 counts that element's sites, in the structure's order.", "The values with spin–orbit coupling rest on a further run, with no atom moved and the spins started along c. All the others leave it out."], "caution": "Some of these results are doubtful; see the notes after them.", "structure": {"cell": {"a": 3.69, "b": 9.606, "c": 5.219, "beta": 106.03}, "sites": [["Cu", "2a", 0, 0, 0], ["W", "2e", 0.2136, 0.25, 0.5305], ["O", "2e", 0.7441, 0.25, 0.6144], ["O", "4f", 0.1244, 0.1094, 0.3081], ["F", "4f", 0.3414, 0.1105, 0.8558]], "relaxed_in": "r²SCAN", "starting_structure": "a calculated one from the Materials Project"}, "values": {"magnetic_order": "antiferromagnetic", "kind_of_order_is_decided_in_this_method": true, "net_moment_μB_per_formula_unit": 0.0, "site_moments_μB": {"Cu": [0.74, -0.74], "O2": [0.05, -0.05], "F": [0.06, -0.06]}, "with_spin_orbit": {"sizes_of_spin_moments_μB": {"Cu": 0.74}}, "without_it_on_the_same_k_points": {"sizes_of_spin_moments_μB": {"Cu": 0.74}}, "list_of_orders": [{"order": "the ground state's order (spins opposed in none of the Cu–Cu pairs at 3.69 Å, none at 4.80 Å and all at 5.22 Å)", "energy_meV_per_magnetic_atom": -1.8}, {"order": "spins opposed in all of the Cu–Cu pairs at 3.69 Å, none at 4.80 Å and all at 5.22 Å", "energy_meV_per_magnetic_atom": -1.3}, {"order": "spins opposed in none of the Cu–Cu pairs at 3.69 Å, all at 4.80 Å and none at 5.22 Å", "energy_meV_per_magnetic_atom": -0.8}, {"order": "spins opposed in none of the Cu–Cu pairs at 3.69 Å, half at 4.80 Å and all at 5.22 Å", "energy_meV_per_magnetic_atom": -0.5}, {"order": "parallel spins", "energy_meV_per_magnetic_atom": 0}]}, "ground_state": {"method": "r²SCAN", "program": "dft", "energy_above_hull_meV_per_atom": 0}, "notes_on_the_results": {"notes": ["By their coarse meshes of k-points, the list's energies can be several meV off.", "Spins are parallel out to 4.80 Å, and opposed in all of the Cu–Cu pairs at 5.22 Å and in all at 5.50 Å. The spins form alternating (001) layers, 5.0 Å apart.", "This is the lowest state found from 13 collinear starts. The list's distances and energies, per Cu, are from rougher runs with fewer k-points, on the structure relaxed from parallel spins. With the full k-points, and relaxed only where that promised a gain, this state lies 1.9 meV per Cu below parallel spins. The list leaves out further states, from −0.4 up.", "Without a U, the gap in r²SCAN of a compound with moments on an open d shell can be several times too narrow."]}}